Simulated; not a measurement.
{"series": "on hydroxylated anatase TiO₂(001), with 4.7 terminal OH per nm²: first a precursor of Ti binds at O–H and loses OMe as MeOH; and in this step the grafted group loses OMe as MeOH to another O–H", "what_changes": "the rest of the precursor", "about": "These values are gathered from the members' own records, and the series may have further members that aren't given here. A pair of members is compared in the methods that have both. The methods disagree on it if two put it in opposite orders, each by more than any stated margin, and it's otherwise too close to tell if one is within that margin. Signs are counted likewise. A percentage is null where the mean size is within the margin. Agreement between methods doesn't show that they're right.", "quantities": [{"quantity": "the barrier from the lowest earlier minimum on the surface to the saddle, in eV"}, {"quantity": "the largest rise on the whole way from the reactants to the products, any desorption included, in eV", "methods_and_checks": ["Plane-wave PAW DFT on slabs in the DFT code, with no zero-point terms. A learned potential proposed the structures, r²SCAN+rVV10 converged them, and any other method is a single point on those. This sort of step missed our check against measurements. Against 4 measured apparent activation energies, of silanes with silica's OH and of water with Al–CH₃, with zero-point terms added, r²SCAN+rVV10 was off by 0.27 eV on average (31% of their mean size), and too low in 2. On the same structures the error was 0.26 eV (30%) in HSE06-D3(BJ), 0.28 eV (33%) in rev-vdW-DF2, 0.48 eV (56%) in RPBE. Of 5 differences over 0.3 eV between those cases, r²SCAN+rVV10 had the right sign in 3, and was off by 0.45 eV (55%) on average. One reference was measured in supercritical CO₂, and one is our slope through two measured rates. No barrier of a metal precursor, or on a nitride, was checked. As a rough test of energies, one molecule's ligand exchanges in r²SCAN+rVV10 released this share of a whole cycle's measured heat, which includes the film's condensation: 72% for Al₂O₃. RPBE has no dispersion term, so can put a state that dispersion binds, as it does a large adsorbed molecule, far too high. The methods' agreement is therefore also counted without it."], "members": [{"member": "Ti(C₅Me₅)(OMe)₃", "note": "Its own record lists a doubt.", "r²SCAN+rVV10": 0.59, "HSE06-D3(BJ)": 0.48, "rev-vdW-DF2": 0.55, "RPBE": 0.53, "ωB97M-V": 0.6}, {"member": "Ti(OMe)₄ monomer", "note": "Its own record lists a doubt. Its step draws two distant sites together, and its energies may be far lower at a closer pair.", "r²SCAN+rVV10": 1.16, "HSE06-D3(BJ)": 1.23, "rev-vdW-DF2": 1.1, "RPBE": 1.0, "ωB97M-V": 1.14}], "agreement": {"margin": 0.03, "all methods but RPBE": {"on_each_member's_sign": {"agree": 2, "disagree": 0}, "on_each_pair's_order": {"agree": 1, "disagree": 0}}, "all methods": {"on_each_member's_sign": {"agree": 2, "disagree": 0}, "on_each_pair's_order": {"agree": 1, "disagree": 0}}, "HSE06-D3(BJ) against r²SCAN+rVV10": {"on_each_member's_sign": {"agree": 2, "disagree": 0}, "on_each_pair's_order": {"agree": 1, "disagree": 0}, "mean_difference": -0.02, "mean_absolute_difference_as_percent_of_the_mean_size": 10.3, "mean_absolute_difference_in_changes_between_members_as_percent_of_their_mean_size": 31.6}, "rev-vdW-DF2 against r²SCAN+rVV10": {"on_each_member's_sign": {"agree": 2, "disagree": 0}, "on_each_pair's_order": {"agree": 1, "disagree": 0}, "mean_difference": -0.05, "mean_absolute_difference_as_percent_of_the_mean_size": 5.7, "mean_absolute_difference_in_changes_between_members_as_percent_of_their_mean_size": 3.5}, "ωB97M-V against r²SCAN+rVV10": {"on_each_member's_sign": {"agree": 2, "disagree": 0}, "on_each_pair's_order": {"agree": 1, "disagree": 0}, "mean_difference": -0.005, "mean_absolute_difference_as_percent_of_the_mean_size": 1.7, "mean_absolute_difference_in_changes_between_members_as_percent_of_their_mean_size": 5.3}, "RPBE against r²SCAN+rVV10": {"on_each_member's_sign": {"agree": 2, "disagree": 0}, "on_each_pair's_order": {"agree": 1, "disagree": 0}, "mean_difference": -0.11, "mean_absolute_difference_as_percent_of_the_mean_size": 12.6, "mean_absolute_difference_in_changes_between_members_as_percent_of_their_mean_size": 17.5}}}, {"quantity": "the reaction energy, in eV", "methods_and_checks": ["Plane-wave PAW DFT on slabs in the DFT code, with no zero-point terms. A learned potential proposed the structures, r²SCAN+rVV10 converged them, and any other method is a single point on those. This sort of step missed our check against measurements. Against 4 measured apparent activation energies, of silanes with silica's OH and of water with Al–CH₃, with zero-point terms added, r²SCAN+rVV10 was off by 0.27 eV on average (31% of their mean size), and too low in 2. On the same structures the error was 0.26 eV (30%) in HSE06-D3(BJ), 0.28 eV (33%) in rev-vdW-DF2, 0.48 eV (56%) in RPBE. Of 5 differences over 0.3 eV between those cases, r²SCAN+rVV10 had the right sign in 3, and was off by 0.45 eV (55%) on average. One reference was measured in supercritical CO₂, and one is our slope through two measured rates. No barrier of a metal precursor, or on a nitride, was checked. As a rough test of energies, one molecule's ligand exchanges in r²SCAN+rVV10 released this share of a whole cycle's measured heat, which includes the film's condensation: 72% for Al₂O₃. RPBE has no dispersion term, so can put a state that dispersion binds, as it does a large adsorbed molecule, far too high. The methods' agreement is therefore also counted without it."], "members": [{"member": "Ti(C₅Me₅)(OMe)₃", "note": "Its own record lists a doubt.", "r²SCAN+rVV10": 0.41, "HSE06-D3(BJ)": 0.33, "rev-vdW-DF2": 0.34, "RPBE": -0.06, "ωB97M-V": 0.36}, {"member": "Ti(OMe)₄ monomer", "note": "Its own record lists a doubt. Its step draws two distant sites together, and its energies may be far lower at a closer pair.", "r²SCAN+rVV10": 0.93, "HSE06-D3(BJ)": 0.68, "rev-vdW-DF2": 0.69, "RPBE": -0.45, "ωB97M-V": 0.85}], "agreement": {"margin": 0.03, "all methods but RPBE": {"on_each_member's_sign": {"agree": 2, "disagree": 0}, "on_each_pair's_order": {"agree": 1, "disagree": 0}}, "all methods": {"on_each_member's_sign": {"agree": 0, "disagree": 2}, "on_each_pair's_order": {"agree": 0, "disagree": 1}}, "HSE06-D3(BJ) against r²SCAN+rVV10": {"on_each_member's_sign": {"agree": 2, "disagree": 0}, "on_each_pair's_order": {"agree": 1, "disagree": 0}, "mean_difference": -0.165, "mean_absolute_difference_as_percent_of_the_mean_size": 24.6, "mean_absolute_difference_in_changes_between_members_as_percent_of_their_mean_size": 32.7}, "rev-vdW-DF2 against r²SCAN+rVV10": {"on_each_member's_sign": {"agree": 2, "disagree": 0}, "on_each_pair's_order": {"agree": 1, "disagree": 0}, "mean_difference": -0.155, "mean_absolute_difference_as_percent_of_the_mean_size": 23.1, "mean_absolute_difference_in_changes_between_members_as_percent_of_their_mean_size": 32.7}, "ωB97M-V against r²SCAN+rVV10": {"on_each_member's_sign": {"agree": 2, "disagree": 0}, "on_each_pair's_order": {"agree": 1, "disagree": 0}, "mean_difference": -0.065, "mean_absolute_difference_as_percent_of_the_mean_size": 9.7, "mean_absolute_difference_in_changes_between_members_as_percent_of_their_mean_size": 5.8}, "RPBE against r²SCAN+rVV10": {"on_each_member's_sign": {"agree": 0, "disagree": 2}, "on_each_pair's_order": {"agree": 0, "disagree": 1}, "mean_difference": -0.925, "mean_absolute_difference_as_percent_of_the_mean_size": 138.1, "mean_absolute_difference_in_changes_between_members_as_percent_of_their_mean_size": 175.0}}}]}